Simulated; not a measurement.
{"formula": "Y3ZrSb4", "space_group": "Cmmm", "property": "Mössbauer parameters", "of": {"nucleus": "121Sb"}, "method": {"name": "r²SCAN+rVV10", "program": "dft", "known_error": "In our tests its isomer shifts missed 16 measured ones by 0.5 mm/s on average, and its quadrupole couplings missed 83 measured ones of various elements, three of them Sb's, by 10% in the median."}, "notes": ["The parameters are for atoms at rest. Velocities are for the γ ray of 37.13 keV. The coupling is eQVzz, for the ground level's tabulated quadrupole moment Q of −543 mb (Stone, IAEA, INDC(NDS)-0833, 2021). A site's number counts its element's sites in the structure's order.", "The isomer shift is against InSb, from the density at the nucleus by a straight line that is fitted to the measured shifts of 16 sites. In our tests that line put InSb itself at +0.47 mm/s, and not at zero. How well it ranks similar crystals hasn't been tested.", "Spin–orbit coupling is left out, which can move the gradients at and beside Sb. In our tests it moved some heavy elements' by next to nothing, and Bi's in Bi₂Se₃ by over half."], "structure": {"cell": {"a": 8.618, "b": 12.156, "c": 4.288}, "sites": [["Y", "2a", 0, 0, 0], ["Y", "4f", 0.25, 0.25, 0.5], ["Zr", "2b", 0.5, 0, 0], ["Sb", "4h", 0.26, 0, 0.5], ["Sb", "4i", 0, 0.2552, 0]], "relaxed_in": "r²SCAN+rVV10", "starting_structure": "a calculated one from the Alexandria database"}, "values": {"sites": {"Sb1": {"isomer_shift_mm_per_s": 1.52, "quadrupole_coupling_mm_per_s": 1.6, "Vzz_1e21_V_per_m2": -3.65, "asymmetry": 0.12, "Vzz_axis": "along b (towards a neighbouring Y)"}, "Sb2": {"isomer_shift_mm_per_s": 1.52, "quadrupole_coupling_mm_per_s": -1.79, "Vzz_1e21_V_per_m2": 4.08, "asymmetry": 0.1, "Vzz_axis": "along b (along its bonds to Y and Zr)"}}, "mean_isomer_shift_mm_per_s": 1.52}, "ground_state": {"method": "r²SCAN+rVV10", "program": "dft", "energy_above_hull_meV_per_atom": 36, "magnetic_order": "none"}, "notes_on_the_results": {"notes": ["By Löwdin's projections, Sb1's valence shell holds 1.53 s and 3.94 p electrons, of which the p orbital along the axis of Vzz holds 1.33 electrons, and the two across it 1.30 each on average; Sb2's valence shell holds 1.52 s and 3.97 p electrons, of which the p orbital along the axis of Vzz holds 1.31 electrons, and the two across it 1.33 each on average. These counts move charge from anions to cations, so they compare only between sites with like neighbours, and to about 0.03 electron. In our tests an imbalance of under 0.2 electron followed the gradient poorly. In a few test crystals an s electron was worth about −19 mm/s of shift, and a p electron +1."]}, "run_times": {"this_property": ["r²SCAN+rVV10 single point with electric field gradients, 2 runs (8 atoms): 17 s (864 k-points) and 26 s (1,920 k-points) on 16 vCPUs (AMD EPYC).", "r²SCAN+rVV10 single point (8 atoms, 384 k-points): 34 s on 4 vCPUs (AMD EPYC).", "Together these used 14 vCPU-minutes."]}}